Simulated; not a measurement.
{"series": "β-hydride elimination, as the reaction changes (crystal: Si; face: (001)-2×1; cover of the other sites: none; site: the two atoms of one dimer; other atom's group: H; top layers: with its top layer of Ge)", "what_changes": "the reaction", "about": "These values are gathered from the members' own records, and the series may have further members that aren't given here. A pair of members is compared in the methods that have both. The methods disagree on it if two put it in opposite orders, each by more than any stated margin, and it's otherwise too close to tell if one is within that margin. Signs are counted likewise. A percentage is null where the mean size is within the margin. Agreement between methods doesn't show that they're right.", "quantities": [{"quantity": "the barrier from the lowest earlier minimum on the surface to the saddle, in eV", "methods_and_checks": ["Plane-wave PAW DFT on slabs in VASP 6.6.1, with no zero-point terms. A learned potential proposed the structures, r²SCAN+rVV10 converged them, and any other method is a single point on those. Too few measurements were found to check this sort of step. Against 2 barriers to ethylene's leaving from ethyl groups on Si(001), with and without Ge, with zero-point terms added and the lowest of our mechanisms for each, r²SCAN+rVV10 was off by 0.06 eV on average (3% of their mean size), and too high in 1. On the same structures the error was 0.17 eV (9%) in HSE06-D3(BJ), 0.16 eV (8%) in rev-vdW-DF2, 0.59 eV (31%) in RPBE. Both references rest on desorption peaks with an assumed prefactor, and are uncertain by about 15%. These checks, and any counts of repeated searches, are from calculations in our DFT code, another code. On our DFT code's structures for 81 cases, VASP's barriers and energies differed from that code's by a mean 0.016 eV in r²SCAN+rVV10 (1.4% of their mean size), by 0.009 eV or less in HSE06-D3(BJ) and RPBE (under 1%), and by 0.031 eV in rev-vdW-DF2 (3%). In the 38 quickest of 64 cases that were repeated whole, r²SCAN+rVV10's values differed by a median 0.013 eV (1%). But three of those searches ended with another path or site, and had values up to fourfold, or 1.5 eV, apart. RPBE has no dispersion term, so can put a state that dispersion binds, as it does a large adsorbed molecule, far too high. The methods' agreement is therefore also counted without it."], "members": [{"member": "CH(CH₃)₂* → H* + C₃H₆(g), at the two atoms of one dimer (Ge–CH(CH₃)₂ and Ge–H)", "note": "Its own record lists a doubt.", "r²SCAN+rVV10": 1.75, "HSE06-D3(BJ)": 1.92, "rev-vdW-DF2": 1.64, "RPBE": 1.75}, {"member": "CH₂CH(CH₃)₂* → H* + CH₂C(CH₃)₂(g), at the two atoms of one dimer (Ge–CH₂CH(CH₃)₂ and Ge–H)", "note": "Its own record lists a doubt.", "r²SCAN+rVV10": 1.34, "HSE06-D3(BJ)": 1.54, "rev-vdW-DF2": 1.32, "RPBE": 1.37}, {"member": "C₃H₇* → H* + C₃H₆(g), at the two atoms of one dimer (Ge–C₃H₇ and Ge–H)", "note": "Its own record lists a doubt.", "r²SCAN+rVV10": 1.55, "HSE06-D3(BJ)": 1.76, "rev-vdW-DF2": 1.49, "RPBE": 1.55}, {"member": "Ga(C₂H₅)₂* → GaC₂H₅* + H* + C₂H₄(g), at the two atoms of one dimer (Ge–Ga(C₂H₅)₂ and Ge–H)", "note": "Its own record lists a doubt.", "r²SCAN+rVV10": 0.75, "HSE06-D3(BJ)": 1.0, "rev-vdW-DF2": 0.84, "RPBE": 0.91}, {"member": "GeH₂C₄H₉* → GeH₂* + H* + CH₂C(CH₃)₂(g), at the two atoms of one dimer (Ge–GeH₂C₄H₉ and Ge–H)", "note": "Its own record lists a doubt.", "r²SCAN+rVV10": 1.55, "HSE06-D3(BJ)": 1.75, "rev-vdW-DF2": 1.53, "RPBE": 1.74}], "agreement": {"margin": 0.03, "all methods but RPBE": {"on_each_member's_sign": {"agree": 5, "disagree": 0}, "on_each_pair's_order": {"agree": 9, "disagree": 0, "too_close_to_tell": 1}}, "all methods": {"on_each_member's_sign": {"agree": 5, "disagree": 0}, "on_each_pair's_order": {"agree": 8, "disagree": 0, "too_close_to_tell": 2}}, "HSE06-D3(BJ) against r²SCAN+rVV10": {"on_each_member's_sign": {"agree": 5, "disagree": 0}, "on_each_pair's_order": {"agree": 9, "disagree": 0, "too_close_to_tell": 1}, "mean_difference": 0.206, "mean_absolute_difference_as_percent_of_the_mean_size": 14.8, "mean_absolute_difference_in_changes_between_members_as_percent_of_their_mean_size": 7.7}, "rev-vdW-DF2 against r²SCAN+rVV10": {"on_each_member's_sign": {"agree": 5, "disagree": 0}, "on_each_pair's_order": {"agree": 9, "disagree": 0, "too_close_to_tell": 1}, "mean_difference": -0.024, "mean_absolute_difference_as_percent_of_the_mean_size": 4.3, "mean_absolute_difference_in_changes_between_members_as_percent_of_their_mean_size": 19.9}, "RPBE against r²SCAN+rVV10": {"on_each_member's_sign": {"agree": 5, "disagree": 0}, "on_each_pair's_order": {"agree": 8, "disagree": 0, "too_close_to_tell": 2}, "mean_difference": 0.076, "mean_absolute_difference_as_percent_of_the_mean_size": 5.5, "mean_absolute_difference_in_changes_between_members_as_percent_of_their_mean_size": 24.4}}}, {"quantity": "the largest rise on the whole way from the reactants to the products, any desorption included, in eV", "methods_and_checks": ["Plane-wave PAW DFT on slabs in VASP 6.6.1, with no zero-point terms. A learned potential proposed the structures, r²SCAN+rVV10 converged them, and any other method is a single point on those. Too few measurements were found to check this sort of step. Against 2 barriers to ethylene's leaving from ethyl groups on Si(001), with and without Ge, with zero-point terms added and the lowest of our mechanisms for each, r²SCAN+rVV10 was off by 0.06 eV on average (3% of their mean size), and too high in 1. On the same structures the error was 0.17 eV (9%) in HSE06-D3(BJ), 0.16 eV (8%) in rev-vdW-DF2, 0.59 eV (31%) in RPBE. Both references rest on desorption peaks with an assumed prefactor, and are uncertain by about 15%. These checks, and any counts of repeated searches, are from calculations in our DFT code, another code. On our DFT code's structures for 81 cases, VASP's barriers and energies differed from that code's by a mean 0.016 eV in r²SCAN+rVV10 (1.4% of their mean size), by 0.009 eV or less in HSE06-D3(BJ) and RPBE (under 1%), and by 0.031 eV in rev-vdW-DF2 (3%). In the 38 quickest of 64 cases that were repeated whole, r²SCAN+rVV10's values differed by a median 0.013 eV (1%). But three of those searches ended with another path or site, and had values up to fourfold, or 1.5 eV, apart. RPBE has no dispersion term, so can put a state that dispersion binds, as it does a large adsorbed molecule, far too high. The methods' agreement is therefore also counted without it."], "members": [{"member": "CH(CH₃)₂* → H* + C₃H₆(g), at the two atoms of one dimer (Ge–CH(CH₃)₂ and Ge–H)", "note": "Its own record lists a doubt.", "r²SCAN+rVV10": 1.9, "HSE06-D3(BJ)": 2.04, "rev-vdW-DF2": 1.97, "RPBE": 1.75}, {"member": "CH₂CH(CH₃)₂* → H* + CH₂C(CH₃)₂(g), at the two atoms of one dimer (Ge–CH₂CH(CH₃)₂ and Ge–H)", "note": "Its own record lists a doubt.", "r²SCAN+rVV10": 1.78, "HSE06-D3(BJ)": 1.94, "rev-vdW-DF2": 1.87, "RPBE": 1.37}, {"member": "C₃H₇* → H* + C₃H₆(g), at the two atoms of one dimer (Ge–C₃H₇ and Ge–H)", "note": "Its own record lists a doubt.", "r²SCAN+rVV10": 1.87, "HSE06-D3(BJ)": 2.02, "rev-vdW-DF2": 1.94, "RPBE": 1.55}, {"member": "Ga(C₂H₅)₂* → GaC₂H₅* + H* + C₂H₄(g), at the two atoms of one dimer (Ge–Ga(C₂H₅)₂ and Ge–H)", "note": "Its own record lists a doubt.", "r²SCAN+rVV10": 0.75, "HSE06-D3(BJ)": 1.0, "rev-vdW-DF2": 0.84, "RPBE": 0.91}, {"member": "GeH₂C₄H₉* → GeH₂* + H* + CH₂C(CH₃)₂(g), at the two atoms of one dimer (Ge–GeH₂C₄H₉ and Ge–H)", "note": "Its value was withheld."}], "agreement": {"margin": 0.03, "all methods but RPBE": {"on_each_member's_sign": {"agree": 4, "disagree": 0}, "on_each_pair's_order": {"agree": 5, "disagree": 0, "too_close_to_tell": 1}}, "all methods": {"on_each_member's_sign": {"agree": 4, "disagree": 0}, "on_each_pair's_order": {"agree": 5, "disagree": 0, "too_close_to_tell": 1}}, "HSE06-D3(BJ) against r²SCAN+rVV10": {"on_each_member's_sign": {"agree": 4, "disagree": 0}, "on_each_pair's_order": {"agree": 5, "disagree": 0, "too_close_to_tell": 1}, "mean_difference": 0.175, "mean_absolute_difference_as_percent_of_the_mean_size": 11.1, "mean_absolute_difference_in_changes_between_members_as_percent_of_their_mean_size": 9.6}, "rev-vdW-DF2 against r²SCAN+rVV10": {"on_each_member's_sign": {"agree": 4, "disagree": 0}, "on_each_pair's_order": {"agree": 5, "disagree": 0, "too_close_to_tell": 1}, "mean_difference": 0.08, "mean_absolute_difference_as_percent_of_the_mean_size": 5.1, "mean_absolute_difference_in_changes_between_members_as_percent_of_their_mean_size": 2.3}, "RPBE against r²SCAN+rVV10": {"on_each_member's_sign": {"agree": 4, "disagree": 0}, "on_each_pair's_order": {"agree": 5, "disagree": 0, "too_close_to_tell": 1}, "mean_difference": -0.18, "mean_absolute_difference_as_percent_of_the_mean_size": 16.5, "mean_absolute_difference_in_changes_between_members_as_percent_of_their_mean_size": 53.1}}}, {"quantity": "the reaction energy, in eV", "methods_and_checks": ["Plane-wave PAW DFT on slabs in VASP 6.6.1, with no zero-point terms. A learned potential proposed the structures, r²SCAN+rVV10 converged them, and any other method is a single point on those. Too few measurements were found to check this sort of step. Against 2 barriers to ethylene's leaving from ethyl groups on Si(001), with and without Ge, with zero-point terms added and the lowest of our mechanisms for each, r²SCAN+rVV10 was off by 0.06 eV on average (3% of their mean size), and too high in 1. On the same structures the error was 0.17 eV (9%) in HSE06-D3(BJ), 0.16 eV (8%) in rev-vdW-DF2, 0.59 eV (31%) in RPBE. Both references rest on desorption peaks with an assumed prefactor, and are uncertain by about 15%. These checks, and any counts of repeated searches, are from calculations in our DFT code, another code. On our DFT code's structures for 81 cases, VASP's barriers and energies differed from that code's by a mean 0.016 eV in r²SCAN+rVV10 (1.4% of their mean size), by 0.009 eV or less in HSE06-D3(BJ) and RPBE (under 1%), and by 0.031 eV in rev-vdW-DF2 (3%). In the 38 quickest of 64 cases that were repeated whole, r²SCAN+rVV10's values differed by a median 0.013 eV (1%). But three of those searches ended with another path or site, and had values up to fourfold, or 1.5 eV, apart. RPBE has no dispersion term, so can put a state that dispersion binds, as it does a large adsorbed molecule, far too high. The methods' agreement is therefore also counted without it."], "members": [{"member": "CH(CH₃)₂* → H* + C₃H₆(g), at the two atoms of one dimer (Ge–CH(CH₃)₂ and Ge–H)", "note": "Its own record lists a doubt.", "r²SCAN+rVV10": 1.58, "HSE06-D3(BJ)": 1.67, "rev-vdW-DF2": 1.47, "RPBE": 0.81}, {"member": "CH₂CH(CH₃)₂* → H* + CH₂C(CH₃)₂(g), at the two atoms of one dimer (Ge–CH₂CH(CH₃)₂ and Ge–H)", "note": "Its own record lists a doubt.", "r²SCAN+rVV10": 1.46, "HSE06-D3(BJ)": 1.58, "rev-vdW-DF2": 1.36, "RPBE": 0.58}, {"member": "C₃H₇* → H* + C₃H₆(g), at the two atoms of one dimer (Ge–C₃H₇ and Ge–H)", "note": "Its own record lists a doubt.", "r²SCAN+rVV10": 1.55, "HSE06-D3(BJ)": 1.66, "rev-vdW-DF2": 1.44, "RPBE": 0.85}, {"member": "Ga(C₂H₅)₂* → GaC₂H₅* + H* + C₂H₄(g), at the two atoms of one dimer (Ge–Ga(C₂H₅)₂ and Ge–H)", "note": "Its own record lists a doubt.", "r²SCAN+rVV10": 0.57, "HSE06-D3(BJ)": 0.73, "rev-vdW-DF2": 0.61, "RPBE": 0.27}, {"member": "GeH₂C₄H₉* → GeH₂* + H* + CH₂C(CH₃)₂(g), at the two atoms of one dimer (Ge–GeH₂C₄H₉ and Ge–H)", "note": "Its value was withheld."}], "agreement": {"margin": 0.03, "all methods but RPBE": {"on_each_member's_sign": {"agree": 4, "disagree": 0}, "on_each_pair's_order": {"agree": 5, "disagree": 0, "too_close_to_tell": 1}}, "all methods": {"on_each_member's_sign": {"agree": 4, "disagree": 0}, "on_each_pair's_order": {"agree": 5, "disagree": 0, "too_close_to_tell": 1}}, "HSE06-D3(BJ) against r²SCAN+rVV10": {"on_each_member's_sign": {"agree": 4, "disagree": 0}, "on_each_pair's_order": {"agree": 5, "disagree": 0, "too_close_to_tell": 1}, "mean_difference": 0.12, "mean_absolute_difference_as_percent_of_the_mean_size": 9.3, "mean_absolute_difference_in_changes_between_members_as_percent_of_their_mean_size": 7.1}, "rev-vdW-DF2 against r²SCAN+rVV10": {"on_each_member's_sign": {"agree": 4, "disagree": 0}, "on_each_pair's_order": {"agree": 5, "disagree": 0, "too_close_to_tell": 1}, "mean_difference": -0.07, "mean_absolute_difference_as_percent_of_the_mean_size": 7.0, "mean_absolute_difference_in_changes_between_members_as_percent_of_their_mean_size": 14.7}, "RPBE against r²SCAN+rVV10": {"on_each_member's_sign": {"agree": 4, "disagree": 0}, "on_each_pair's_order": {"agree": 5, "disagree": 0, "too_close_to_tell": 1}, "mean_difference": -0.662, "mean_absolute_difference_as_percent_of_the_mean_size": 51.4, "mean_absolute_difference_in_changes_between_members_as_percent_of_their_mean_size": 58.0}}}]}